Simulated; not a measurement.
{"formula": "SrGa2S4", "space_group": "Cccm", "property": "quasiparticle band gap", "method": {"name": "G₀W₀ from r²SCAN, without phonons or spin–orbit coupling, but for the values that name the coupling", "program": "dft", "known_error": "In our tests on 44 semiconductors without heavy atoms, none an oxide, G₀W₀ from r²SCAN missed the measured band gap by 0.15 eV on average, and was more often too wide."}, "notes": ["For the gap with spin–orbit coupling, each band edge is moved as the coupling moves it in r²SCAN.", "Excitons absorb light below this gap: by some tens of meV in a covalent semiconductor, by up to several tenths of an eV in an oxide, and by 1 to 4 eV where molecular ions or separate groups, such as NO₂⁻ or VO₄³⁻, hold them.", "The DFT code gives the quasiparticle levels, and our own scripts extrapolate them in plane waves and k-points and interpolate them onto a denser mesh of k-points.", "Coordinates of k are in the reciprocal axes of the conventional cell.", "The remaining notes are on the crystal's structure and ground state.", "A real form can lie above another if it is made at high pressure or temperature. DFT can also misrank two forms, as r²SCAN puts rutile above anatase, and hcp Co above bcc."], "caution": "The crystal's structure or ground state is in some doubt; see the notes after the results.", "values": {"band_gap_eV": 4.59, "gap_type": "indirect", "valence_top_at": "zone-boundary point k = (0, 0, 0.5)", "conduction_bottom_at": "zone-boundary point k = (0, 1, 0)", "least_direct_gap_eV": 4.67, "least_direct_gap_at": "zone-boundary point k = (0, 1, 0)", "numerical_error_eV": 0.06, "quasiparticle_weight_at_valence_top": 0.78, "quasiparticle_weight_at_conduction_bottom": 0.81, "gap_between_the_same_states_in_r²SCAN_eV": 3.14, "gap_between_the_same_states_with_bare_exchange_eV": 10.2, "band_gap_with_spin_orbit_eV": 4.59, "least_direct_gap_with_spin_orbit_eV": 4.67}, "measured": ["Measured on SrGa2S4 (orthorhombic, Fddd): band gap 4.4 eV."], "structure": {"cell": {"a": 6.023, "b": 10.508, "c": 10.562}, "sites": [["Sr", "4a", 0, 0, 0.25], ["Ga", "8l", 0.0012, 0.2629, 0], ["S", "8k", 0.25, 0.25, 0.1636], ["S", "8l", 0.2318, 0.9133, 0]], "relaxed_in": "r²SCAN", "starting_structure": "a calculated one from the Materials Project"}, "ground_state": {"method": "r²SCAN", "program": "dft", "energy_above_hull_meV_per_atom": 14, "band_gap_eV": 3.14, "magnetic_order": "none"}, "notes_on_the_results": {"notes": ["On 18 k-points, with the screening and the empty bands cut off at 100 eV, G₀W₀'s gap is an unconverged 4.48 eV. Extrapolating the mesh, from 12 and 18 points, changes that by +0.03 eV. Extrapolating the basis, by runs with harder PAW files and cutoffs of up to 260 eV on a coarser mesh, and by a remainder that is fitted to higher cutoffs in small cells, changes it by +0.08 eV. The numerical error is about ±0.06 eV, mostly from the basis.", "Spin–orbit coupling changes r²SCAN's gap by under 0.02 eV.", "The remaining notes are on the crystal's structure and ground state.", "The crystal lies 14 meV per atom above another structure of this formula, one from the Materials Project in space group Fddd."]}, "run_times": {"this_property": ["G₀W₀@r²SCAN quasiparticle energies with their ground state, 3 runs (14 atoms): from 18 s (3 k-points, 819 bands, 100 eV screening cutoff) to 61 s (12 k-points, 819 bands, 100 eV screening cutoff) on 4 vCPUs (Intel Xeon), summing to 2.1 min.", "G₀W₀@r²SCAN quasiparticle energies with their ground state, 2 runs (14 atoms): 21 s (18 k-points, 819 bands, 100 eV screening cutoff) and 23 s (3 k-points, 1,685 bands, 165 eV screening cutoff) on 16 vCPUs (AMD EPYC).", "G₀W₀@r²SCAN quasiparticle energies with their ground state (14 atoms, 3 k-points, 3,258 bands, 260 eV screening cutoff): 33 s on 60 vCPUs (Intel Xeon).", "r²SCAN single point with band energies (14 atoms, 32 k-points, bands at 8 k-points): 16 s on 4 vCPUs (Intel Xeon).", "r²SCAN+SOC single point with band energies (14 atoms, 32 k-points, with a search for the band edges over many further k-points): 12 s on 16 vCPUs (AMD EPYC).", "Together these used 58 vCPU-minutes."]}}